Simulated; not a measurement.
{"formula": "LiI·H2O", "space_group": "Pmma", "property": "refractive index and optical absorption", "method": {"name": "r²SCAN+rVV10 by independent particles, moved to HSE06's gap, without excitons, local fields, phonons or spin–orbit coupling", "program": "dft", "known_error": "In our tests on 54 crystals with direct gaps over 1.2 eV, it missed the refractive index measured below the gap by 3% on average, while Abbe numbers were about a quarter too high, and absorption near the edge was often only half the measured."}, "notes": ["Local fields would lower the index and the absorption most for light polarised perpendicular to its layers. In our tests on four layered semiconductors, that index less the one within the layers was 0.2 to 0.6 too high, so a large birefringence may be half the real one, and a small one many times too small or of the wrong sign. If p, d or f levels of I form a band edge, spin–orbit coupling mixes them, which can brighten a weak or forbidden transition, though not one that parity forbids, and can shrink the spread between polarisations.", "The remaining notes are on the crystal's structure and ground state.", "The gap in r²SCAN+rVV10 is typically 20 to 30% too narrow, by our tests.", "With spin–orbit coupling a gap in r²SCAN+rVV10 is usually too narrow, so it needn't be nearer the real one than the gap without."], "caution": "Some of these results are doubtful; see the notes after them.", "structure": {"cell": {"a": 6.273, "b": 4.313, "c": 5.595}, "sites": [["Li", "2a", 0, 0, 0], ["O", "2e", 0.25, 0, 0.234], ["H", "4k", 0.25, 0.1771, 0.343], ["I", "2f", 0.25, 0.5, 0.7431]], "relaxed_in": "r²SCAN+rVV10", "starting_structure": "a calculated one from the Materials Project"}, "values": {"refractive_index_at_long_wavelengths": 1.83, "electronic_permittivity": 3.34, "refractive_index_at_589_nm": 1.87, "refractive_index_at_589_nm_by_polarisation": {"along a": 1.82, "along b": 1.88, "along c": 1.9}, "birefringence_at_long_wavelengths": 0.074, "birefringence_at_589_nm": 0.08, "abbe_number": 30, "onset_of_direct_absorption_at_1_per_μm_eV": 5.15, "onset_above_band_gap_eV": 0.34, "onset_of_direct_absorption_at_10_per_μm_eV": 5.83, "direct_absorption_at_589_nm_per_μm": 0, "efficiency_of_an_ideal_solar_cell_0.5_μm_thick_by_direct_absorption_percent": 0.0}, "ground_state": {"method": "r²SCAN+rVV10", "program": "dft", "energy_above_hull_meV_per_atom": 0, "magnetic_order": "none"}, "notes_on_the_results": {"notes": ["Every transition is moved up by 0.60 eV, which makes the least direct gap 5.00 eV, as in HSE06. The band gap in HSE06 is 4.81 eV, and without phonons nothing is absorbed between the two.", "The transition across r²SCAN+rVV10's least direct gap, at Γ, is forbidden or nearly so: its Kane energy 2|p|²/m is under 0.01 eV. The first transition at that point whose mean Kane energy is 1 eV or more lies 0.08 eV higher.", "Some polarisation reaches 1 per μm at 5.09 eV, and at 5.59 eV all of them do, a spread of 0.50 eV. By axis, it is first reached at 5.09 eV along a, 5.59 eV along b and 5.27 eV along c.", "Up to 12 eV, the mean ε₂, smoothed by 0.1 eV, has peaks of 7.8 at 7.8 eV and 6.5 at 9.1 eV.", "Spin–orbit coupling, which is left out, narrows the least direct gap by 0.26 eV, and may move the onsets by as much.", "The onsets share the error of HSE06's gap. In our tests on crystals other than halides to which it gave 4 to 6 eV, HSE06 missed 14 measured band gaps by 0.4 eV on average, nearly always too narrow, and 28 edges of absorption by as much, either way."]}, "run_times": {"this_property": ["HSE06 single point with band energies (10 atoms, 54 k-points, bands at 5 k-points): 8 s on 16 vCPUs (AMD EPYC).", "r²SCAN+rVV10 single point with independent-particle optics (10 atoms, 120 k-points, 60-point k-mesh for the optics, 61 bands, k·p interpolation between the k-points): 32 s on 4 vCPUs (AMD EPYC).", "r²SCAN+rVV10 single point with independent-particle optics (10 atoms, 120 k-points, 1 k-point for the optics, 19 empty bands): 13 s on 4 vCPUs (AMD EPYC).", "Together these used 5.1 vCPU-minutes."]}}